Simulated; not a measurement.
{"formula": "AgGa5S8", "space_group": "P-42m", "property": "second-order optical susceptibility", "method": {"name": "r²SCAN perturbation theory to third order, for the electrons at low frequency with the ions held", "program": "The DFT code, with our own scripts for the figures over directions", "known_error": "In our tests on 17 crystals with gaps over 1.5 eV in r²SCAN, a main entry was typically 15% from the one measured with infrared light and at worst 3 times it, in NaNO₂, and small entries were far rougher."}, "notes": ["The response has local fields but no excitons, and keeps r²SCAN's own gap, which is about 1.7 eV on its k-mesh, though a mesh can miss the band edges.", "d is half of χ⁽²⁾, in Voigt's notation with x, y and z along a, b and c. Symmetry, and Kleinman's at low frequency, gives the entries that aren't listed, and all change sign in the inverted crystal.", "A powder's d is Kurtz and Perry's root mean square over orientations, which ignores phase matching. The largest d is a size, without its sign.", "Miller's ratio is the powder's d over the cube of the mean linear susceptibility.", "The remaining notes are on the crystal's structure and ground state.", "r²SCAN puts Cu's and Ag's filled d levels too high, so such a compound's gap is typically 0.6 to 1.1 eV too narrow, and can close."], "values": {"powder_d_pm_per_V": 11.0, "largest_d_with_pump_and_harmonic_polarised_alike_pm_per_V": 15.1, "light_polarised_for_that_d": "at θ = 55° from z and φ = 45° from x", "d_pm_per_V": {"d14": -13.1}, "refractive_indices_for_light_polarised": {"across c": 2.372, "along c": 2.375}, "miller_ratio_pm_per_V": 0.111}, "structure": {"cell": {"a": 5.202, "c": 11.288}, "sites": [["Ag", "1a", 0, 0, 0], ["Ga", "1b", 0.5, 0.5, 0.5], ["Ga", "4m", 0, 0.5, 0.2602], ["S", "4n", 0.2391, 0.2391, 0.3892], ["S", "4n", 0.2624, 0.2624, 0.854]], "relaxed_in": "r²SCAN", "starting_structure": "a calculated one, made by putting other elements into a structure from the Materials Project or the Crystallography Open Database and relaxing it with the learned potential PET-OMat"}, "ground_state": {"method": "r²SCAN", "program": "dft", "energy_above_hull_meV_per_atom": 6, "magnetic_order": "none"}, "run_times": {"this_property": ["r²SCAN DFPT Raman tensors and χ⁽²⁾ with their ground state (14 atoms, 50 k-points, 196-point k-mesh for the density and further k-points of its own for the field's response): 3.8 min on 16 vCPUs (AMD EPYC)."]}}